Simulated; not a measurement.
{"formula": "MgCN2", "space_group": "R-3m", "property": "band gap", "method": {"name": "HSE06, without phonons or spin–orbit coupling, but for the values that name the coupling", "program": "dft"}, "notes": ["Coordinates of k are in the reciprocal axes of the conventional cell."], "caution": "The crystal's structure or ground state is in some doubt; see the notes after the results.", "structure": {"cell": {"a": 3.264, "c": 14.125}, "sites": [["Mg", "3a", 0, 0, 0], ["C", "3b", 0, 0, 0.5], ["N", "6c", 0, 0, 0.4134]], "relaxed_in": "r²SCAN", "starting_structure": "a calculated one from the Materials Project"}, "values": {"band_gap_eV": 5.08, "gap_type": "indirect", "valence_top_at": "zone-boundary point k = (0, 0, 1.5)", "conduction_bottom_at": "zone-boundary point k = (0.5, 0, 0.5)", "least_direct_gap_eV": 5.91, "least_direct_gap_at": "zone-boundary point k = (0, 0, 1.5)", "band_gap_with_spin_orbit_eV": 5.08}, "ground_state": {"method": "r²SCAN", "program": "dft", "energy_above_hull_meV_per_atom": 0, "band_gap_eV": 4.29, "magnetic_order": "none"}, "notes_on_the_results": {"notes": ["Spin–orbit coupling doesn't change the gap in r²SCAN on this structure, and so is taken not to change HSE06's.", "The remaining notes are on the crystal's structure and ground state.", "Learned potentials relaxed some other structures of this formula and put them higher, and DFT didn't calculate them, so one may still be lower."], "on_the_method": {"known_error": "In our tests on crystals other than halides to which it gave 4 to 6 eV, HSE06 missed 14 measured band gaps by 0.4 eV on average, nearly always too narrow, and 28 edges of absorption by as much, either way."}}, "run_times": {"this_property": ["HSE06 single point with band energies (4 atoms, 108 k-points, bands at 3 k-points): 4 s on 16 vCPUs (AMD EPYC).", "r²SCAN+SOC single point with band energies (4 atoms, 196 k-points, with a search for the band edges): 10 s on 4 vCPUs (Intel Xeon).", "Together these used 1.7 vCPU-minutes.", "Of these, the runs added for a study of the band edges with spin–orbit coupling used 40 vCPU-seconds."]}}